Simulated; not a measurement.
{"formula": "Rb6Be8O11", "space_group": "P-1", "property": "band gap", "method": {"name": "HSE06, without phonons or spin–orbit coupling, but for the values that name the coupling", "program": "dft", "known_error": "In our tests on four oxides of alkali or alkaline-earth metals to which it gave over 4 eV, HSE06 was 1.0 to 1.7 eV narrower than the measured band gap."}, "notes": ["Coordinates of k are in the reciprocal axes of the conventional cell.", "In hindsight, the tests on four oxides probably overstate HSE06's error by about a fifth, since for Li₂O and CaO they set its indirect gap against a measured one that is probably direct. With its direct gaps for those two, HSE06 is about 0.8 to 1.35 eV too narrow."], "values": {"band_gap_eV": 4.41, "gap_type": "indirect", "valence_top_at": "zone-boundary point k = (0.5, 0.5, −0.5)", "conduction_bottom_at": "Γ", "least_direct_gap_eV": 4.47, "least_direct_gap_at": "Γ", "band_gap_with_spin_orbit_eV": 4.41}, "structure": {"cell": {"a": 6.038, "b": 7.129, "c": 8.925, "alpha": 100.11, "beta": 100.12, "gamma": 95.54}, "sites": [["Rb", "2i", 0.0212, 0.7764, 0.4193], ["Rb", "2i", 0.2383, 0.3729, 0.0242], ["Rb", "2i", 0.2568, 0.8096, 0.8049], ["Be", "2i", 0.1664, 0.968, 0.1439], ["Be", "2i", 0.4244, 0.1126, 0.4323], ["Be", "2i", 0.4875, 0.774, 0.2563], ["Be", "2i", 0.4679, 0.4782, 0.6019], ["O", "1a", 0, 0, 0], ["O", "2i", 0.199, 0.1003, 0.3043], ["O", "2i", 0.2945, 0.7873, 0.1236], ["O", "2i", 0.407, 0.0552, 0.6082], ["O", "2i", 0.4392, 0.6576, 0.5263], ["O", "2i", 0.4102, 0.4224, 0.746]], "relaxed_in": "r²SCAN", "starting_structure": "a guess, made by putting other elements into another crystal's structure, and relaxing or resizing it with learned potentials"}, "ground_state": {"method": "r²SCAN", "program": "dft", "energy_above_hull_meV_per_atom": 23, "band_gap_eV": 3.44, "magnetic_order": "none"}, "notes_on_the_results": {"notes": ["Spin–orbit coupling doesn't change the gap in r²SCAN on this structure, and so is taken not to change HSE06's."]}, "run_times": {"this_property": ["HSE06 single point with band energies (25 atoms, 18 k-points, bands at 6 k-points): 23 s on 16 vCPUs (Intel Xeon).", "r²SCAN+SOC single point with band energies (25 atoms, 30 k-points, with a search for the band edges over many further k-points): 13 s on 16 vCPUs (AMD EPYC).", "Together these used 9.6 vCPU-minutes.", "Of these, the runs added for a study of the band edges with spin–orbit coupling (methods run: r²SCAN+SOC) used 3.5 vCPU-minutes.", "A calculation may also rest on runs that weren't added for it."]}}